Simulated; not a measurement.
{"formula": "YZn2Sn2", "space_group": "Cmcm", "property": "Mössbauer parameters", "of": {"nucleus": "119Sn"}, "method": {"name": "r²SCAN", "program": "dft", "known_error": "In our tests its isomer shifts missed 27 measured ones by 0.12 mm/s on average, and its splittings were typically a quarter off, and too large for tin(II)."}, "notes": ["The parameters are for atoms at rest. Velocities are for the γ ray of 23.87 keV. The splitting has the sign of eQVzz, for the excited level's tabulated quadrupole moment Q of −132 mb (Stone, IAEA, INDC(NDS)-0833, 2021). A site's number counts its element's sites in the structure's order.", "The isomer shift is against CaSnO₃ or SnO₂, from the density at the nucleus by a straight line that is fitted to the measured shifts of 27 sites. How well it ranks similar crystals hasn't been tested.", "Spin–orbit coupling is left out, which can move the gradients at and beside Sn. In our tests it moved some heavy elements' by next to nothing, and Bi's in Bi₂Se₃ by over half.", "The remaining notes are on the crystal's structure and ground state.", "r²SCAN puts grey tin, the reference for Sn, about 0.1 eV per atom too far below white tin, the metal (against the real difference in Mehl et al., arXiv:2010.07168). So a metal's formation energy can be about 0.1 eV too high for each Sn atom, as our fit to measured intermetallics also finds, with a wide scatter. That changes its energy above the hull only where elemental Sn is a competing phase."], "structure": {"cell": {"a": 4.332, "b": 22.576, "c": 4.347}, "sites": [["Y", "4c", 0, 0.1403, 0.25], ["Zn", "4c", 0, 0.5359, 0.25], ["Zn", "4c", 0, 0.9691, 0.25], ["Sn", "4c", 0, 0.3852, 0.25], ["Sn", "4c", 0, 0.75, 0.25]], "relaxed_in": "r²SCAN", "starting_structure": "a calculated one from the Alexandria database"}, "values": {"sites": {"Sn1": {"isomer_shift_mm_per_s": 2.2, "quadrupole_splitting_mm_per_s": -1.98, "Vzz_1e21_V_per_m2": 23.9, "asymmetry": 0.01, "Vzz_axis": "along b"}, "Sn2": {"isomer_shift_mm_per_s": 2.17, "quadrupole_splitting_mm_per_s": 1.21, "Vzz_1e21_V_per_m2": -14.6, "asymmetry": 0.03, "Vzz_axis": "along b"}}, "mean_isomer_shift_mm_per_s": 2.18}, "ground_state": {"method": "r²SCAN", "program": "dft", "energy_above_hull_meV_per_atom": 54, "magnetic_order": "none"}, "notes_on_the_results": {"notes": ["By Löwdin's projections, Sn1's valence shell holds 1.52 s and 3.25 p electrons, of which the p orbital along the axis of Vzz holds 0.95 electrons, and the two across it 1.15 each on average; Sn2's valence shell holds 1.44 s and 2.69 p electrons, of which the p orbital along the axis of Vzz holds 1.05 electrons, and the two across it 0.82 each on average. These counts move charge from anions to cations, so they compare only between sites with like neighbours, and to about 0.03 electron. In our tests such counts followed large changes of a gradient, but not always those of about 10%. In a few test crystals an s electron was worth about +3.6 mm/s of shift, and a p electron −0.4."]}, "run_times": {"this_property": ["r²SCAN single point with electric field gradients, 2 runs (10 atoms): 14 s (880 k-points) and 24 s (1,980 k-points) on 16 vCPUs (AMD EPYC).", "r²SCAN single point (10 atoms, 480 k-points): 53 s on 4 vCPUs (AMD EPYC).", "Together these used 14 vCPU-minutes."]}}